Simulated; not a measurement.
{"formula": "CsIn5S8", "space_group": "C2/m", "property": "band gap", "method": {"name": "HSE06, without phonons or spin–orbit coupling, but for the values that name the coupling", "program": "dft", "known_error": "In our tests on 150 semiconductors to which it gave 1 to 4 eV, HSE06 missed the measured gap by 0.3 eV on average, and was up to about 1 eV too narrow in ionic ones."}, "notes": ["HSE06's band edges were sought on its k-mesh, at points where the ground state's bands lie at or near their edges, and where its own levels pointed to a narrower gap. So a place that symmetry doesn't fix is usually taken from those bands, and is only rough.", "Coordinates of k are in the reciprocal axes of the conventional cell."], "structure": {"cell": {"a": 19.189, "b": 3.889, "c": 9.392, "beta": 102.54}, "sites": [["Cs", "2a", 0, 0, 0], ["In", "2d", 0, 0.5, 0.5], ["In", "4i", 0.151, 0, 0.4343], ["In", "4i", 0.2097, 0, 0.84], ["S", "4i", 0.0819, 0, 0.6376], ["S", "4i", 0.2642, 0, 0.3472], ["S", "4i", 0.3331, 0, 0.0174], ["S", "4i", 0.4215, 0, 0.6942]], "relaxed_in": "r²SCAN", "starting_structure": "a calculated one from the Materials Project"}, "values": {"band_gap_eV": 2.32, "gap_type": "indirect", "valence_top_at": "near k = (0.94, 0.27, −0.02)", "conduction_bottom_at": "Γ", "least_direct_gap_eV": 2.39, "least_direct_gap_at": "Γ", "band_gap_with_spin_orbit_eV": 2.32}, "ground_state": {"method": "r²SCAN", "program": "dft", "energy_above_hull_meV_per_atom": 1, "band_gap_eV": 1.91, "magnetic_order": "none"}, "notes_on_the_results": {"notes": ["Spin–orbit coupling doesn't change the gap in r²SCAN on this structure, and so is taken not to change HSE06's."]}, "run_times": {"this_property": ["HSE06 single point with band energies (14 atoms, 36 k-points, bands at 7 k-points): 31 s on 16 vCPUs (AMD EPYC).", "r²SCAN+SOC single point with band energies (14 atoms, 24 k-points, with a search for the band edges over many further k-points): 17 s on 16 vCPUs (AMD EPYC).", "Together these used 13 vCPU-minutes.", "Of these, the runs added for a study of the band edges with spin–orbit coupling (methods run: r²SCAN+SOC) used 4.5 vCPU-minutes.", "A calculation may also rest on runs that weren't added for it."]}}